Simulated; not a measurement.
{"formula": "BiVO4", "space_group": "I4_1/amd", "property": "point defect", "of": {"defect": "O vacancy"}, "method": {"name": "DD-RSH-CAM supercell at one k-point, with the atoms held where r²SCAN left them after a search in PBEsol, and corrected for its size", "program": "Our DFT code for the hybrid's energies, with VASP 6.6.1 for the search and the defect's orbitals, our DFT code for the band gap and the permittivities, and pydefect 0.10.1 for the correction", "known_error": "Seven anion vacancies' levels were 0.2 eV from measured ones on average. Those checks against measurement, and any on this hybrid's levels in the notes, took its energies from VASP, and weren't repeated with our DFT code's, which are used here."}, "notes": ["Charges from +2 to 0 were calculated, in a supercell of 48 atoms whose images lie 9.7 Å apart. There, at one mean-value k-point, away from Γ, VASP relaxed six defect structures with PBEsol, and then, with r²SCAN, the best at each charge that the defect held. A relaxation stops, often at its first step in the second functional, once it is predicted to gain under 4 meV more in the first or 8 meV in the second, and that gain is counted. One that runs out of steps may have up to 50 meV left. The size correction (after Kumagai and Oba) uses a static permittivity of 49 to 52 by axis.", "Only the nearest neighbours are listed, so longer bonds may be left out.", "The remaining notes are on the crystal's structure and ground state.", "With spin–orbit coupling a gap in r²SCAN is usually too narrow, so it needn't be nearer the real one than the gap without."], "caution": "Some of these results are doubtful; see the notes after them.", "values": {"host_band_gap_eV": 4.68, "stable_charges": [2, 1, 0], "further_charges_may_be_stable": true, "transition_levels": [{"charges": "+2/+1", "above_valence_band_eV": null, "below_conduction_band_eV": null}, {"charges": "+1/0", "above_valence_band_eV": 4.49, "below_conduction_band_eV": 0.19}]}, "structure": {"origin_choice": 2, "cell": {"a": 7.303, "c": 6.441}, "sites": [["Bi", "4a", 0, 0.75, 0.125], ["V", "4b", 0, 0.25, 0.375], ["O", "16h", 0, 0.0689, 0.2059]], "relaxed_in": "r²SCAN", "starting_structure": "a measured one from the Crystallography Open Database"}, "ground_state": {"method": "r²SCAN", "program": "our DFT code", "energy_above_hull_meV_per_atom": 0, "magnetic_order": "none"}, "notes_on_the_results": {"notes": ["VASP then ran DD-RSH-CAM on three of the defect's structures and on the perfect cell, with the atoms held. Those are the states that were stable in r²SCAN or might become so, and the hybrid hasn't tested any other charge. The valence-band top is the perfect cell's highest level, moved by r²SCAN's step from its k-point to the true top, and the gap of 4.7 eV is DD-RSH-CAM's by our DFT code. These values leave out spin–orbit coupling, which narrows the ground state's gap by 0.20 eV. DD-RSH-CAM's share of exact exchange falls from 100% at short range to 19% at long range, which is the inverse of the crystal's electronic permittivity, and is half way between at 0.4 Å. Where a band edge is made of d levels whose shell isn't full, DD-RSH-CAM's gap can be far too wide: by 1 to 3 eV in the monoxides from MnO to NiO (Liu et al., 2020, J. Phys.: Condens. Matter 32, 015502). In our tests it is 0.7 eV too wide in TiO₂, whose shell is empty, and in LiCoO₂, whose cobalt has no moment, it is 6.5 eV where HSE06 gives 4.2. Our DFT code then ran each of VASP's DD-RSH-CAM supercells again, with its own PAW files, starting from VASP's spins, and sought no other spin. The hybrid's energies and forces, the potentials for its size corrections and the perfect cell's levels are all our DFT code's. VASP's runs give only the shapes and heights of the defect's orbitals, which decide whether a state counts, and the atoms' shares of the spin.", "As the Fermi level rises through the gap, the defect's charge goes from +2 to +1, then 0. (+1/0) lies 4.49 eV above the valence-band top and 0.19 eV below the conduction-band bottom. No negative state was found to be stable in the gap.", "At a charge of +2, one O atom nearby moves 2.4 Å, into the empty site (so that the vacancy is then on that atom's site), and then has 1 V at 1.68 Å. At a charge of +1, with one unpaired electron and 89% of the atoms' spin on one V, one O atom nearby moves 2.6 Å, into the empty site (so that the vacancy is then on that atom's site), and then has 1 V at 1.72 Å. At a charge of 0, its nearest V (at first 1.71 Å away) moves about 0.05 Å outwards.", "At a charge of +2, DD-RSH-CAM leaves a force of 1.5 eV/Å, net of any in the perfect cell, on an atom, so that state might gain up to some tenths of an eV by relaxing.", "No run was made at a negative charge, since the search stops where PBEsol shows no level of the defect's own for more electrons, so such a state isn't ruled out.", "Another form of this crystal is 1 meV per atom lower, so this one may be unstable to a distortion that this supercell can't hold.", "At one or more charges, the potentials at the distant atoms, on which the correction for the supercell's size is aligned, disagree among themselves. So that correction is unusually uncertain there, and the values that it's likeliest to spoil aren't given.", "The remaining notes are on the crystal's structure and ground state.", "Without spin–orbit coupling, a wide gap in r²SCAN of an oxide of Bi is typically within about 10% of the measured edge of absorption."]}, "run_times": {"this_property": ["Our DFT code, r²SCAN DFPT permittivity and Born charges with their ground state (12 atoms, 5×5×5 k-mesh, further k-points of its own for the field's response): 11 s on 16 vCPUs (AMD EPYC).", "Our DFT code, RPA@r²SCAN dielectric matrix at one q-point with its ground state (12 atoms, 4 k-points, 717 empty bands, 150 eV screening cutoff): 14 s on 16 vCPUs (AMD EPYC).", "Our DFT code, DD-RSH-CAM single point (12 atoms, 4×4×4 k-mesh): 27 s on 16 vCPUs (AMD EPYC).", "Our DFT code, DD-RSH-CAM's screened stand-in single point with band energies (12 atoms, 4×4×4 k-mesh, bands at 3 k-points): 51 s on 16 vCPUs (AMD EPYC).", "Our DFT code, r²SCAN single point (12 atoms, 4×4×4 k-mesh): 8 s on 4 vCPUs (AMD EPYC).", "Our DFT code, HSE06 single point with band energies (12 atoms, 4×4×4 k-mesh, bands at 3 k-points): 38 s on 16 vCPUs (AMD EPYC).", "Our DFT code, r²SCAN single point with band energies (12 atoms, 5×5×5 k-mesh, bands at 4 k-points): 7 s on 4 vCPUs (AMD EPYC).", "Our DFT code, r²SCAN DFPT Γ-point phonons, permittivity and Born charges with their ground state (12 atoms, 5×5×5 k-mesh, further k-points of its own for the field's response): 34 s on 16 vCPUs (AMD EPYC).", "pydefect, finite-size charge corrections, 10 runs: 2 to 3 s each on 4 vCPUs, summing to 22 s.", "Our DFT code, DD-RSH-CAM single point of a supercell, 4 runs (1 k-point): from 4.4 min (47 atoms) to 12 min (47 atoms, spin-polarised) on 4 vCPUs (Intel Xeon), summing to 26 min.", "Its runs, timed or not, include those on the perfect crystal, and the semilocal search for the defect's structures."]}}